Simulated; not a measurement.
{"formula": "BaMgF4", "space_group": "Cmc2_1", "property": "surface energy and band edges", "of": {"face": "(1 0 0)", "termination": "BaMgF4, with BaMgF4 at 2.06 Å beneath it as cut"}, "method": {"name": "r²SCAN on a slab, with HSE06 for the band edges that are marked so", "program": "dft", "known_error": "In our tests on ten faces, ionisation energies were on average 0.4 eV off in HSE06 and 0.8 in r²SCAN, and up to 1.1 and 1.7 too low (MgO), and seven faces' affinities 0.3 and 0.4 eV off on average, and up to 0.9 and 1.2; the surface energy is untested."}, "notes": ["The band edges are the crystal's own, and leave out the face's states in the gap.", "The cut breaks 14.2 Ba–F (2.61 to 2.87 Å) and 4.7 Mg–F (2.07 Å) bonds per nm², for the two new faces together.", "The slab is bare and stoichiometric. A learned potential (PET-OMat) chose its cut and starting positions, from which r²SCAN relaxed it, with its middle held. A reconstruction may have been missed.", "The remaining notes are on the crystal's structure and ground state.", "The gap of a halide in r²SCAN is typically 25 to 35% too narrow, by our tests."], "caution": "Some of these results are doubtful; see the notes after them.", "values": {"surface_energy_J_per_m2": 0.59, "ionisation_energy_eV": 7.5, "electron_affinity_eV": -0.5, "ionisation_energy_hse06_eV": 8.56, "electron_affinity_hse06_eV": -0.76, "filled_surface_states_above_valence_top_eV": 0.44, "tensile_surface_stress_averaged_over_directions_N_per_m": 1.0, "outer_atoms_move_out_from_slab_middle_A": {"Ba": -0.08, "Mg": -0.16, "F": {"least": -0.15, "greatest": 0.13}}}, "structure": {"cell": {"a": 4.124, "b": 14.477, "c": 5.819}, "sites": [["Ba", "4a", 0, 0.148, 0], ["Mg", "4a", 0, 0.4141, 0.0366], ["F", "4a", 0, 0.079, 0.5453], ["F", "4a", 0, 0.3039, 0.2337], ["F", "4a", 0, 0.333, 0.772], ["F", "4a", 0, 0.4753, 0.3462]], "relaxed_in": "r²SCAN", "starting_structure": "a measured one from the Crystallography Open Database", "slab": {"atoms": 108, "thickness_A": 18.6, "surface_cell": {"a": 5.82, "b": 14.48, "gamma": 90.0}}}, "ground_state": {"method": "r²SCAN", "program": "dft", "energy_above_hull_meV_per_atom": 4, "magnetic_order": "none"}, "notes_on_the_results": {"notes": ["The slab's lowest empty level lies 1.0 eV below the crystal's conduction band. It isn't counted as a state of the face, since it is bound by under 0.7 eV, if at all, and so probably spreads into the vacuum.", "The gap is wider than any in our tests, so the band edges may be off by more than in those."]}, "run_times": {"this_property": ["The learned potential PET-OMat, first guess at the structure, which DFT may not use (12 atoms): 11 s on 4 vCPUs (AMD EPYC).", "The learned potential PET-OMat, screening and relaxations of candidate slabs, 3 runs (at most 128 atoms): from 44 s (1 face) to 6.7 min (13 faces) on 16 vCPUs (AMD EPYC), summing to 8.6 min.", "r²SCAN relaxation in a fixed cell (24 atoms, 12 k-points, cell with vacuum, 7 steps): 25 s on 4 vCPUs (Intel Xeon 6975P-C).", "r²SCAN relaxation in a fixed cell, 7 runs (cell with vacuum): from 24 s (36 atoms, 12 k-points, 5 steps) to 1.7 min (108 atoms, 6 k-points, 6 steps) on 16 vCPUs, summing to 5.5 min.", "r²SCAN single point, 9 runs: from 8 s (12 atoms, 80 k-points) to 69 s (72 atoms, 3 k-points, cell with vacuum) on 4 vCPUs, summing to 5.0 min.", "r²SCAN single point, 6 runs (cell with vacuum): from 19 s (36 atoms, 12 k-points) to 79 s (108 atoms, 8 k-points) on 16 vCPUs (AMD EPYC), summing to 4.0 min.", "r²SCAN single point with band energies, 4 runs (cell with vacuum): from 61 s (36 atoms, 20 k-points, bands at 33 k-points) to 4.1 min (108 atoms, 8 k-points, bands at 18 k-points) on 16 vCPUs, summing to 7.6 min.", "r²SCAN single point with band energies, 2 runs (12 atoms, bands at 1 k-point): 11 s (36 k-points) and 12 s (48 k-points) on 4 vCPUs (AMD EPYC).", "HSE06 single point with band energies (12 atoms, 36 k-points, bands at 3 k-points): 11 s on 16 vCPUs (AMD EPYC).", "HSE06 single point, 4 runs (cell with vacuum): from 1.7 min (24 atoms, 9 k-points) to 27 min (72 atoms, 3 k-points) on 16 vCPUs (AMD EPYC), summing to 42 min.", "Together these used 19 vCPU-hours.", "These runs were for 4 cuts of its faces together."]}}